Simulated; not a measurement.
{"formula": "La2OSe2", "space_group": "Cmc2_1", "property": "effective masses", "method": {"name": "r²SCAN+rVV10 without spin–orbit coupling or phonons, as the bare bands' conductivity masses, averaged over each edge's carriers at 300 K", "program": "The DFT code and BoltzTraP2 26.3.1", "known_error": "In our tests against HSE06 with spin–orbit coupling, r²SCAN's mean masses were 8% off for the electrons of 12 semiconductors and 13% off for the holes of nine, which were mostly too light."}, "notes": ["A carrier's mass is the harmonic mean over directions.", "The distance to the next band is the least at one k-point, among the states within 0.1 eV of the edge.", "Coordinates of k are in the reciprocal axes of the conventional cell.", "The remaining notes are on the crystal's structure and ground state.", "The gap in r²SCAN+rVV10 is typically 20 to 30% too narrow, by our tests."], "caution": "Some of these results are doubtful; see the notes after them.", "structure": {"cell": {"a": 4.17, "b": 15.932, "c": 7.523}, "sites": [["La", "4a", 0, 0.0586, 0], ["La", "4a", 0, 0.3421, 0.1132], ["O", "4a", 0, 0.0971, 0.6847], ["Se", "4a", 0, 0.2942, 0.4958], ["Se", "4a", 0, 0.4592, 0.8044]], "relaxed_in": "r²SCAN+rVV10", "starting_structure": "a calculated one from the Alexandria database"}, "values": {"electron_mass_mₑ": 0.66, "electron_masses_by_direction_mₑ": {"along a": 0.46, "along b": 0.83, "along c": 0.84}, "electron_density_of_states_mass_mₑ": 0.66, "effective_density_of_conduction_states_at_300_K_per_cm3": 1.3e+19, "conduction_bottom_at": "zone-boundary point k = (0, 1, 0)", "distance_to_the_next_conduction_band_eV": 0.65, "hole_mass_mₑ": 1.9, "hole_masses_by_direction_mₑ": {"along c": 0.98, "along b": 3.1, "along a": 4.6}, "hole_density_of_states_mass_mₑ": 5.6, "effective_density_of_valence_states_at_300_K_per_cm3": 3.3e+20, "valence_top_at": "near k = (0.25, 0.95, 0.33)", "distance_to_the_next_valence_band_eV": 0.0}, "ground_state": {"method": "r²SCAN+rVV10", "program": "dft", "energy_above_hull_meV_per_atom": 47, "magnetic_order": "none"}, "notes_on_the_results": {"notes": ["With spin–orbit coupling the valence top is at Γ, so the holes' masses may differ from these.", "The remaining notes are on the crystal's structure and ground state.", "Another structure of this formula, one from the Materials Project in space group P2_1/c, lies 47 meV per atom below the crystal."]}, "run_times": {"this_property": ["r²SCAN+rVV10 single point with band energies, 2 runs (10 atoms, 48 k-points): 19 s (bands at 1 k-point) and 42 s (bands at 51 k-points) on 4 vCPUs (Intel Xeon).", "r²SCAN+rVV10 single point with band energies, 5 runs (10 atoms, 48 k-points): from 24 s (bands at 252 k-points) to 59 s (bands at 320 k-points) on 16 vCPUs (Intel Xeon), summing to 3.4 min.", "BoltzTraP2, band interpolation and Boltzmann transport (10 atoms, 6 bands, 722 irreducible k-points): 25 s on 4 vCPUs (Intel Xeon).", "Together these used 60 vCPU-minutes."]}}